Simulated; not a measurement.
{"formula": "In2S3", "space_group": "Pbam", "property": "spin–orbit splittings at the band edges", "method": {"name": "r²SCAN with spin–orbit coupling", "program": "dft", "known_error": "In our tests on 11 semiconductors with no atom heavier than tellurium, r²SCAN's split-off energies were typically 5% under the measured ones (in Carrier and Wei, arXiv:cond-mat/0403409), while its gaps are usually too narrow, and its spin splittings have had only one test against measurement (Sakano et al., arXiv:1205.3005)."}, "notes": ["The bands, and so the gap, were made self-consistent with spin–orbit coupling, with no atom moved.", "The crystal has an inversion, which with time reversal keeps every level twofold, so no band's spins are split.", "Coordinates of k are in the reciprocal axes of the conventional cell.", "The remaining notes are on the crystal's structure and ground state.", "The gap in r²SCAN+rVV10 is typically 20 to 30% too narrow, by our tests."], "structure": {"cell": {"a": 9.534, "b": 13.2, "c": 3.796}, "sites": [["In", "4g", 0.2414, 0.2411, 0], ["In", "4h", 0.2211, 0.9633, 0.5], ["S", "4g", 0.0726, 0.8804, 0], ["S", "4g", 0.1661, 0.5695, 0], ["S", "4h", 0.1061, 0.3119, 0.5]], "relaxed_in": "r²SCAN+rVV10", "starting_structure": "a calculated one from the Open Quantum Materials Database"}, "values": {"r²SCAN_gap_without_the_coupling_eV": 1.65, "r²SCAN_gap_with_the_coupling_eV": 1.65, "valence_top_at": "near k = (0, 0, 0.1)", "conduction_bottom_at": "Γ", "valence_spin_splitting_meV": 0, "valence_spin_splitting_coefficient_α_eV_Å": 0, "conduction_spin_splitting_meV": 0, "conduction_spin_splitting_coefficient_α_eV_Å": 0}, "measured": ["Measured on In2S3 (β, I41/amd): band gap 2.1 eV (indirect).", "Measured on In2S3 (I41/amd): band gap 2.12 eV (powder, optical characterisation)."], "ground_state": {"method": "r²SCAN+rVV10", "program": "dft", "energy_above_hull_meV_per_atom": 73, "magnetic_order": "none"}, "notes_on_the_results": {"notes": ["Without the coupling, neither edge is a threefold level that lies clear of the other bands, so no split-off energy is given.", "The remaining notes are on the crystal's structure and ground state.", "The crystal's relaxation began in space group P2_1/c with 20 atoms in the primitive cell, and ended within 0.03 Å of the higher symmetry of space group Pbam.", "The crystal lies 73 meV per atom above another structure of this formula, a measured one (COD 4000813) in space group I4_1/amd."]}, "run_times": {"this_property": ["r²SCAN single point (20 atoms, 20 k-points): 18 s on 4 vCPUs (Intel Xeon).", "r²SCAN single point (20 atoms, 84 k-points): 15 s on 16 vCPUs (Intel Xeon).", "r²SCAN single point with band energies, 2 runs (20 atoms, 20 k-points): 11 s (bands at 24 k-points) and 22 s (bands at 71 k-points) on 16 vCPUs (Intel Xeon).", "r²SCAN+SOC single point with band energies (20 atoms, 20 k-points, with a search for the band edges over many further k-points): 26 s on 16 vCPUs (Intel Xeon).", "Together these used 21 vCPU-minutes."]}}